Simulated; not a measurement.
{"material": "amorphous SiO₂/largely crystalline HfO₂ with an oxide layer of 75% Ga and 25% Be", "family": "dipole layers between amorphous silica and largely crystalline hafnia", "design": {"dopant": "Be", "codopant": "Ga", "share": 75}, "added_cations_1e14_per_cm2": {"Be": 1.81, "Ga": 5.44}, "method": "Learned potentials made this structure. NEP89 quenched the two films, and PET-MAD relaxed them, and then, with every mass set to 25 u, melted the middle of the stack at 5000 K, held it at 3200 K for 4.5 ps, cooled it to 1400 K in 9 ps and then to 100 K, and relaxed it. r²SCAN at 500 eV (PAW, Γ point, dipole correction) then relaxed it for up to 12 steps, towards 0.12 eV/Å. Atoms tagged 0 stayed where the potentials put them, and those tagged 2 moved as one body. The undoped stacks' and crystalline oxides' values were calculated beforehand in the DFT code, with the same PAW files. A threshold shift is the vacuum step of a blank, which is the same stack with a layer of HfO₂, less this stack's.", "check_against_measurements": "This method missed its check: for six elements, differences between mean shifts were 0.32 V off, where 0.25 was allowed and predicting no change gives 0.44. That supports a large change's direction, and not its size. The other quantities are unchecked. No measured shift was compared for Be. No measured shift was compared for Ga.", "limits": "There is no silicon channel, gate metal or fixed charge, and the layer was put at the interface by hand. The potentials have no explicit long-range electrostatics. PET-MAD's energies favour large dipoles more than r²SCAN's do, so it probably exaggerates differences between layers. The slab's free faces can set its gap. The melt's height is fixed by an assumed volume for each oxide, which the added thickness mostly repeats.", "note": "This is one small glass. Its step scatters from glass to glass by 0.6 to 1.2 V, depending on the layer, so only the mean of many is a prediction. A state's shares are as the DFT code divides it among the atoms, and another division would give other shares.", "zero_of_the_shifts": "The blank only adds HfO₂ to HfO₂, which should shift nothing, yet its vacuum step lies 0.26 ± 0.05 V from that of the stack with no layer, for an unknown cause. So the zero of these shifts is unsure by about that much, and those from the blank were mostly more negative than the measured ones.", "threshold_shift_of_all_cells_V": {"mean": 0.163, "standard_error": 0.08, "cells": 128, "mean_from_the_stack_with_no_layer": 0.428}, "r2SCAN": {"vacuum_step_hafnia_less_silica_eV": -0.943, "slab_gap_eV": 3.983, "highest_filled_state_shares": {"O": 0.94, "Si": 0.0, "Hf": 0.01, "Ga": 0.05, "Be": 0.0}, "lowest_empty_state_shares": {"O": 0.52, "Si": 0.01, "Hf": 0.28, "Ga": 0.2, "Be": 0.0}, "threshold_shift_V": -0.147, "largest_force_left_eV_per_angstrom": 0.092, "dopants": {"Be": {"effective_coordination_number": 3.25, "oxygen_bond_angstrom": 1.589, "share_of_its_oxygens_on_Si": 0.43, "share_of_its_oxygens_on_Hf": 0.57}, "Ga": {"effective_coordination_number": 3.86, "oxygen_bond_angstrom": 1.853, "share_of_its_oxygens_on_Si": 0.25, "share_of_its_oxygens_on_Hf": 0.7}}, "Si_O_Si_bridges": 42, "oxygens_on_one_Si": 12, "O_O_bonds": 0}, "structure_from_the_learned_potentials": {"cell_angstrom": [10.5, 10.5, 29.0], "elements": "O O O Si O O Si Si O O O O O O Si O O Si Si O O O Si O O Si Si Si Si O O O Si Si O O O O O O O O O Si O Si O O O O O O Si Si Si O Si O Si O Si O O Si O Si Si O O O O O O O Hf Hf O O O Hf O O O Hf O Hf Hf O O O O Hf O Hf O O Hf O Hf O Hf O O Hf O Hf O O O O O O Hf O O O O Hf Hf Hf O O O O O Hf O Hf O O O Hf Hf Hf O O Hf O Hf O O O O O Ga O O O O O Ga O O O Be Be Ga O Ga Ga Ga O O", "tags": "0101010001001100011110011111000000101000011100110011001110000000111100112121111221111222211111112111122221221222211122112221111212112112212211211111111111111111111", "positions_angstrom": [[1.491, 1.993, 9.067], [2.615, 3.934, 10.81], [9.067, 2.102, 5.561], [1.636, 0.467, 15.797], [9.126, 8.83, 7.718], [2.34, 4.456, 17.005], [10.117, 4.784, 8.442], [3.852, 3.66, 6.73], [1.049, 8.034, 7.785], [5.231, 8.381, 10.302], [8.272, 7.332, 5.718], [5.706, 0.946, 8.288], [7.639, 2.099, 9.995], [0.304, 10.132, 9.217], [5.2, 6.271, 7.344], [8.322, 10.027, 5.523], [3.523, 3.583, 8.29], [0.789, 0.891, 10.044], [10.091, 4.49, 11.602], [10.027, 6.034, 12.039], [6.503, 9.104, 12.535], [2.605, 4.09, 5.817], [10.39, 8.672, 8.721], [2.001, 0.152, 11.032], [8.208, 9.968, 14.61], [8.58, 2.079, 11.312], [5.875, 9.546, 11.186], [10.029, 7.592, 11.609], [1.323, 4.971, 6.192], [8.034, 4.657, 5.914], [4.728, 7.453, 6.338], [4.507, 6.543, 8.792], [7.152, 0.854, 9.039], [3.943, 8.838, 6.634], [2.673, 7.944, 10.436], [4.949, 4.838, 6.64], [10.284, 4.573, 10.002], [9.481, 3.463, 7.738], [6.614, 1.457, 5.842], [8.233, 0.871, 7.82], [0.058, 4.29, 5.452], [6.981, 10.184, 10.139], [2.884, 4.411, 13.688], [3.946, 7.916, 9.468], [1.112, 4.947, 7.82], [1.286, 8.006, 6.173], [10.084, 1.512, 10.907], [3.84, 1.809, 10.122], [4.82, 10.1, 6.208], [6.773, 6.34, 7.605], [8.738, 3.625, 11.846], [9.939, 7.786, 10.012], [9.26, 3.594, 6.121], [5.319, 1.043, 6.697], [2.819, 2.919, 9.536], [1.257, 7.308, 14.584], [3.432, 0.997, 11.439], [9.29, 6.03, 7.803], [9.034, 8.709, 6.094], [0.013, 8.662, 5.444], [8.076, 6.075, 6.722], [2.578, 8.879, 5.784], [1.52, 6.485, 5.695], [8.101, 0.973, 6.197], [1.254, 10.04, 17.124], [2.342, 3.571, 12.408], [7.667, 0.969, 14.07], [8.998, 8.219, 12.694], [3.565, 8.89, 8.213], [4.25, 2.17, 6.301], [0.837, 10.364, 14.527], [4.598, 10.477, 11.706], [7.036, 5.414, 22.849], [8.912, 5.958, 18.062], [4.324, 5.651, 22.949], [2.032, 8.562, 18.538], [3.206, 0.567, 15.525], [9.106, 1.187, 17.772], [4.439, 3.006, 16.119], [4.44, 1.748, 22.988], [8.348, 0.299, 22.991], [9.013, 7.768, 15.378], [7.336, 3.842, 19.66], [6.903, 5.137, 18.049], [0.848, 1.847, 16.308], [7.105, 7.341, 22.163], [1.541, 3.607, 21.38], [5.402, 7.364, 23.382], [0.121, 3.531, 22.968], [6.474, 0.204, 19.494], [1.901, 6.962, 17.327], [9.509, 3.052, 16.296], [6.634, 6.47, 13.765], [7.313, 9.498, 16.458], [8.376, 1.482, 20.604], [8.596, 1.952, 14.94], [9.698, 9.121, 22.784], [0.368, 7.282, 19.467], [2.237, 5.972, 15.641], [5.949, 0.394, 17.021], [7.45, 1.896, 18.776], [8.164, 8.099, 23.556], [8.451, 6.224, 21.018], [9.314, 5.15, 22.543], [5.831, 1.997, 21.556], [0.604, 1.263, 18.404], [2.854, 2.157, 21.907], [5.034, 5.438, 21.134], [8.29, 8.788, 17.983], [2.469, 5.063, 22.386], [3.118, 0.04, 23.148], [8.623, 9.054, 21.074], [6.526, 3.919, 21.401], [3.824, 9.215, 18.103], [3.051, 7.268, 19.986], [2.295, 4.232, 19.549], [10.397, 6.81, 23.029], [4.313, 8.978, 22.618], [4.515, 0.346, 18.944], [3.668, 3.419, 18.091], [4.771, 3.698, 23.463], [5.632, 0.058, 23.109], [8.159, 3.338, 22.447], [5.934, 3.718, 13.75], [6.567, 6.835, 19.252], [8.821, 7.567, 19.413], [1.118, 10.137, 19.576], [9.525, 1.843, 22.326], [6.09, 0.961, 14.346], [0.346, 0.393, 22.936], [10.497, 3.336, 18.28], [0.801, 5.177, 18.361], [6.968, 0.158, 21.483], [10.446, 8.665, 14.203], [0.172, 5.169, 16.343], [3.017, 7.391, 22.844], [1.827, 0.261, 21.415], [5.306, 2.341, 18.7], [1.433, 6.868, 21.637], [5.938, 8.812, 21.215], [0.533, 1.87, 20.72], [0.233, 5.15, 20.943], [0.975, 8.837, 21.752], [3.722, 10.185, 20.734], [7.255, 4.803, 14.167], [0.792, 8.489, 12.15], [6.198, 8.254, 15.5], [8.88, 4.593, 14.88], [2.928, 2.037, 12.582], [2.771, 1.601, 18.555], [7.364, 8.16, 13.767], [7.745, 3.376, 17.243], [4.852, 5.112, 18.378], [6.904, 5.798, 16.171], [1.944, 8.942, 11.24], [5.831, 6.7, 15.272], [9.024, 6.093, 16.077], [4.289, 5.982, 15.334], [4.71, 6.552, 19.581], [4.896, 1.236, 15.671], [4.488, 4.204, 14.682], [7.993, 1.175, 12.491], [0.725, 3.724, 12.457]]}, "structure_after_r2SCAN": {"cell_angstrom": [10.5, 10.5, 29.0], "elements": "O O O Si O O Si Si O O O O O O Si O O Si Si O O O Si O O Si Si Si Si O O O Si Si O O O O O O O O O Si O Si O O O O O O Si Si Si O Si O Si O Si O O Si O Si Si O O O O O O O Hf Hf O O O Hf O O O Hf O Hf Hf O O O O Hf O Hf O O Hf O Hf O Hf O O Hf O Hf O O O O O O Hf O O O O Hf Hf Hf O O O O O Hf O Hf O O O Hf Hf Hf O O Hf O Hf O O O O O Ga O O O O O Ga O O O Be Be Ga O Ga Ga Ga O O", "tags": "0101010001001100011110011111000000101000011100110011001110000000111100112121111221111222211111112111122221221222211122112221111212112112212211211111111111111111111", "positions_angstrom": [[1.491, 1.993, 9.067], [2.648, 3.93, 10.791], [9.067, 2.102, 5.561], [1.996, 0.446, 15.647], [9.126, 8.83, 7.718], [2.802, 4.54, 16.916], [10.117, 4.784, 8.442], [3.852, 3.66, 6.73], [1.049, 8.034, 7.785], [5.233, 8.375, 10.307], [8.272, 7.332, 5.718], [5.706, 0.946, 8.288], [7.647, 2.083, 10.008], [0.314, 10.127, 9.207], [5.2, 6.271, 7.344], [8.322, 10.027, 5.523], [3.523, 3.583, 8.29], [0.817, 0.879, 10.028], [10.124, 4.486, 11.603], [10.076, 6.032, 12.02], [6.542, 9.128, 12.515], [2.605, 4.09, 5.817], [10.39, 8.672, 8.721], [2.029, 0.133, 11.0], [8.707, 10.052, 14.632], [8.64, 2.077, 11.29], [5.89, 9.549, 11.168], [10.062, 7.582, 11.599], [1.323, 4.971, 6.192], [8.034, 4.657, 5.914], [4.728, 7.453, 6.338], [4.507, 6.543, 8.792], [7.152, 0.854, 9.039], [3.943, 8.838, 6.634], [2.678, 7.933, 10.426], [4.949, 4.838, 6.64], [10.296, 4.56, 9.996], [9.481, 3.463, 7.738], [6.614, 1.457, 5.842], [8.233, 0.871, 7.82], [0.058, 4.29, 5.452], [6.988, 10.161, 10.108], [3.007, 4.376, 13.641], [3.95, 7.914, 9.466], [1.112, 4.947, 7.82], [1.286, 8.006, 6.173], [10.141, 1.55, 10.862], [3.847, 1.79, 10.093], [4.82, 10.1, 6.208], [6.773, 6.34, 7.605], [8.78, 3.612, 11.84], [9.94, 7.783, 10.004], [9.26, 3.594, 6.121], [5.319, 1.043, 6.697], [2.825, 2.908, 9.527], [1.253, 7.249, 14.518], [3.451, 0.986, 11.417], [9.29, 6.03, 7.803], [9.034, 8.709, 6.094], [0.013, 8.662, 5.444], [8.076, 6.075, 6.722], [2.578, 8.879, 5.784], [1.52, 6.485, 5.695], [8.101, 0.973, 6.197], [1.64, 10.036, 16.99], [2.388, 3.565, 12.386], [8.09, 0.995, 14.066], [9.032, 8.21, 12.68], [3.565, 8.89, 8.213], [4.25, 2.17, 6.301], [1.167, 10.33, 14.402], [4.63, 10.487, 11.701], [7.51, 5.422, 22.724], [9.207, 6.031, 17.814], [4.798, 5.659, 22.824], [2.38, 8.562, 18.387], [3.557, 0.481, 15.314], [9.57, 1.248, 17.648], [4.701, 2.931, 15.98], [4.914, 1.756, 22.863], [8.822, 0.307, 22.866], [9.237, 7.813, 15.432], [7.754, 3.854, 19.517], [7.287, 5.116, 17.873], [1.283, 1.853, 16.171], [7.579, 7.349, 22.037], [2.015, 3.615, 21.254], [5.876, 7.372, 23.256], [0.595, 3.539, 22.843], [6.916, 0.245, 19.383], [2.195, 6.998, 17.134], [9.948, 3.079, 16.202], [6.778, 6.279, 13.57], [7.639, 9.368, 16.284], [8.854, 1.505, 20.479], [9.052, 2.075, 14.745], [10.172, 9.129, 22.659], [0.732, 7.278, 19.273], [2.452, 5.97, 15.46], [6.192, 0.188, 16.92], [7.918, 1.909, 18.676], [8.638, 8.107, 23.43], [8.925, 6.232, 20.892], [9.788, 5.159, 22.417], [6.305, 2.006, 21.43], [1.05, 1.282, 18.3], [3.328, 2.166, 21.781], [5.508, 5.446, 21.009], [8.603, 8.868, 17.893], [2.943, 5.072, 22.26], [3.592, 0.048, 23.023], [9.097, 9.063, 20.948], [7.0, 3.928, 21.275], [4.204, 9.135, 18.039], [3.411, 7.176, 19.832], [2.767, 4.194, 19.429], [10.871, 6.819, 22.903], [4.787, 8.986, 22.493], [4.965, 0.302, 18.776], [4.106, 3.391, 17.946], [5.245, 3.706, 23.338], [6.106, 0.067, 22.983], [8.633, 3.346, 22.322], [6.157, 3.615, 13.689], [6.973, 6.832, 19.092], [9.19, 7.58, 19.248], [1.542, 10.149, 19.458], [9.999, 1.851, 22.2], [6.545, 0.909, 14.425], [0.82, 0.401, 22.81], [10.964, 3.368, 18.175], [1.327, 5.175, 18.287], [7.442, 0.166, 21.357], [10.548, 8.752, 14.158], [0.589, 5.061, 16.223], [3.491, 7.399, 22.719], [2.301, 0.27, 21.29], [5.768, 2.319, 18.486], [1.907, 6.876, 21.512], [6.412, 8.82, 21.09], [1.004, 1.885, 20.592], [0.719, 5.161, 20.794], [1.449, 8.845, 21.626], [4.185, 10.162, 20.613], [7.454, 4.699, 14.26], [0.816, 8.503, 12.111], [6.489, 8.128, 15.288], [9.17, 4.678, 14.821], [2.937, 2.021, 12.548], [3.224, 1.562, 18.423], [7.364, 7.963, 13.539], [8.18, 3.374, 17.119], [5.258, 5.073, 18.3], [6.889, 5.553, 15.984], [1.974, 8.95, 11.224], [5.986, 6.578, 15.113], [9.582, 6.128, 15.922], [4.467, 5.985, 15.085], [5.123, 6.538, 19.453], [5.216, 1.162, 15.6], [4.69, 4.158, 14.558], [8.195, 1.083, 12.448], [0.779, 3.746, 12.456]]}, "run_times": ["melt and quench of 2 cells with the learned potential PET-MAD, 64 runs (163 atoms): 2,956 to 6,486 s each on 4 vCPUs (AMD EPYC).", "r²SCAN relaxation, 128 runs (163 atoms): 114 to 1,093 s each on 16 vCPUs (AMD EPYC, Intel Xeon).", "HSE06 single point, 4 runs (163 atoms): 380 to 1,127 s each on 16 vCPUs (AMD EPYC, Intel Xeon)."]}